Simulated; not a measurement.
{"formula": "PSeBr", "space_group": "P2_1/c", "property": "refractive index and optical absorption", "method": {"name": "r²SCAN+rVV10 by independent particles, moved to HSE06's gap, without excitons, local fields, phonons or spin–orbit coupling", "program": "dft", "known_error": "In our tests on 54 crystals with direct gaps over 1.2 eV, it missed the refractive index measured below the gap by 3% on average, while Abbe numbers were about a quarter too high, and absorption near the edge was often only half the measured."}, "notes": ["Local fields would lower the index and the absorption most for light polarised perpendicular to its chains.", "The onsets share the error of HSE06's gap. In our tests on 150 semiconductors to which it gave 1 to 4 eV, HSE06 missed the measured gap by 0.3 eV on average, and was up to about 1 eV too narrow in ionic ones.", "Coordinates of k are in the reciprocal axes of the conventional cell.", "The remaining notes are on the crystal's structure and ground state.", "The gap in r²SCAN+rVV10 is typically 20 to 30% too narrow, by our tests."], "caution": "The crystal's structure or ground state is in some doubt; see the notes after the results.", "structure": {"cell": {"a": 8.525, "b": 4.321, "c": 12.028, "beta": 131.69}, "sites": [["P", "4e", 0.2153, 0.3132, 0.3682], ["Se", "4e", 0.0883, 0.543, 0.6856], ["Br", "4e", 0.3436, 0.0349, 0.5769]], "relaxed_in": "r²SCAN+rVV10", "starting_structure": "a calculated one, made by putting other elements into a structure from the Materials Project or the Crystallography Open Database and relaxing it with the learned potential PET-OMat"}, "values": {"refractive_index_at_long_wavelengths": 2.44, "electronic_permittivity": 5.96, "refractive_index_at_589_nm": 2.62, "refractive_index_at_589_nm_by_polarisation": {"along a": 2.42, "along b": 2.68, "perpendicular to the ab plane": 2.76}, "birefringence_at_long_wavelengths": 0.274, "birefringence_at_589_nm": 0.344, "abbe_number": null, "onset_of_direct_absorption_at_1_per_μm_eV": 2.73, "onset_above_band_gap_eV": 0.2, "onset_of_direct_absorption_at_10_per_μm_eV": 3.34, "direct_absorption_at_589_nm_per_μm": 0, "efficiency_of_an_ideal_solar_cell_0.5_μm_thick_by_direct_absorption_percent": 7.5}, "ground_state": {"method": "r²SCAN+rVV10", "program": "dft", "energy_above_hull_meV_per_atom": 17, "magnetic_order": "none"}, "notes_on_the_results": {"notes": ["Every transition is moved up by 0.63 eV, which makes the least direct gap 2.70 eV, as in HSE06. The band gap in HSE06 is 2.53 eV, and without phonons nothing is absorbed between the two.", "The transition across r²SCAN+rVV10's least direct gap, at the zone-boundary point k = (0.5, 0, 0), is forbidden or nearly so: its Kane energy 2|p|²/m is under 0.01 eV. The first transition at that point whose mean Kane energy is 1 eV or more lies 1.24 eV higher.", "Some polarisation reaches 1 per μm at 2.71 eV, and at 2.95 eV all of them do, a spread of 0.25 eV. The first polarisation lies perpendicular to the bc plane and the last at 11° from c, 79° apart.", "Up to 10 eV, the mean ε₂, smoothed by 0.1 eV, has peaks of 8.7 at 5.6 eV and 6.5 at 8.2 eV.", "The mean index rises by 0.1877 from 656 to 486 nm, for an Abbe number of 8.7, which doesn't count, since the crystal absorbs at or near those wavelengths.", "Sunlight (AM1.5G) offers 5.8 mA/cm² above the band gap of 2.53 eV, of which a film 500 nm thick on a mirror, with no reflection at its front, absorbs 3.7 by direct transitions. With only the radiative loss of a perfect absorber with that gap, a film's efficiency would be 7.5%.", "The remaining notes are on the crystal's structure and ground state.", "The crystal's relaxation moved far from the starting structure."]}, "run_times": {"this_property": ["HSE06 single point with band energies (12 atoms, 36 k-points, bands at 4 k-points): 19 s on 16 vCPUs (AMD EPYC).", "r²SCAN+rVV10 single point with independent-particle optics (12 atoms, 60 k-points, 30-point k-mesh for the optics, 116 bands, k·p interpolation between the k-points): 67 s on 4 vCPUs (Intel Xeon).", "r²SCAN+rVV10 single point with independent-particle optics (12 atoms, 60 k-points, 1 k-point for the optics, 23 empty bands): 50 s on 4 vCPUs (Intel Xeon).", "Together these used 13 vCPU-minutes."]}}